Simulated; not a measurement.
{"formula": "Ag3In3SnS8", "space_group": "R-3m", "property": "relaxed structure and formation energy", "method": {"name": "r²SCAN", "program": "dft", "known_error": "On compounds other than oxides and halides in our tests, it missed measured formation enthalpies by 0.06 eV per atom and volumes by 1.6% on average. Its competing phases and elements may have used one too. Put on one zero, their energies agreed within 0.13 meV per atom in nine of ten, but about one magnetic run in fifty ended in another state."}, "notes": ["A learned potential took the relaxation's first steps, and DFT finished it. No distortion of lower symmetry was looked for, except any that an order of spins or orbitals brings, so the crystal may be unstable against one.", "The values with spin–orbit coupling rest on a further run, with no atom moved. All the others leave it out.", "The hull is built from a list of measured and predicted phases of these elements, in the same method. Most of those were relaxed by a learned potential and then loosely by DFT, which in a few left the potential's cell as it was.", "In our tests the cohesive energies of 22 transition metals missed by 0.4 eV per atom on average, and a compound carries its elements' errors in proportion.", "A label such as S1 counts that element's sites, in the structure's order.", "Our list of phases has no other structure of this formula, so none was compared.", "r²SCAN puts Cu's and Ag's filled d levels too high, so such a compound's gap is typically 0.6 to 1.1 eV too narrow, and can close."], "caution": "Some of these results are doubtful; see the notes after them.", "structure": {"cell": {"a": 7.538, "c": 19.303}, "sites": [["Ag", "9d", 0.5, 0, 0.5], ["In", "9e", 0.5, 0, 0], ["Sn", "3a", 0, 0, 0], ["S", "6c", 0, 0, 0.2581], ["S", "18h", 0.1612, 0.8388, 0.077]], "relaxed_in": "r²SCAN", "before_relaxation": {"source": "a calculated one from the Alexandria database", "space_group": "R-3m", "cell": {"a": 7.595, "c": 19.391}, "sites": [["Ag", "9d", 0.5, 0, 0.5], ["In", "9e", 0.5, 0, 0], ["Sn", "3a", 0, 0, 0], ["S", "6c", 0, 0, 0.2579], ["S", "18h", 0.1606, 0.8394, 0.0776]]}}, "values": {"formation_energy_eV_per_atom": -0.534, "energy_above_hull_meV_per_atom": 35, "cohesive_energy_eV_per_atom": 3.38, "band_gap_eV": 0.46, "gap_is_direct": true, "least_direct_gap_eV": 0.46, "density_g_per_cm3": 5.47, "volume_Å3_per_atom": 21.11, "magnetic_order": "none", "formation_energy_with_spin_orbit_eV_per_atom": -0.531, "band_gap_with_spin_orbit_eV": 0.45, "least_direct_gap_with_spin_orbit_eV": 0.45, "dimensions_of_bonding": 3, "is_polar": false, "nearest_neighbours_Å": {"Sn–S": 2.58, "In–S": 2.62, "Ag–S": 2.75}, "neighbours": {"Ag": "6 S (4 at 2.75 and 2 at 2.80 Å) [AgS₆ octahedron, angles 83 to 97°]", "In": "6 S (2 at 2.62 and 4 at 2.66 Å) [InS₆ octahedron, angles 86 to 94°]", "Sn": "6 S at 2.58 Å [SnS₆ octahedron]", "S1": "3 In at 2.62 Å and 3 Ag at 2.80 Å", "S2": "1 Sn at 2.58 Å, 2 In at 2.66 Å and 2 Ag at 2.75 Å"}, "shortest_distances_of_other_pairs_Å": {"Ag–Ag": 3.77, "In–In": 3.77, "In–Sn": 3.77, "Ag–In": 3.88, "Ag–Sn": 3.88}, "lowest_mixture_of_other_formulas": [{"formula": "AgInS2", "space_group": "I-42d", "share_of_atoms": 0.533, "formation_energy_eV_per_atom": -0.576, "structure_is_from": "the Materials Project"}, {"formula": "AgInSnS4", "space_group": "Imma", "share_of_atoms": 0.467, "formation_energy_eV_per_atom": -0.561, "structure_is_from": "the Materials Project"}], "energy_above_that_mixture_meV_per_atom": 35}, "notes_on_the_results": {"notes": ["With a gap as narrow as this crystal's, r²SCAN can put the wrong valley lowest, as it does in Ge.", "Through its 6 S, Ag shares edges with 4 Ag, 4 In and 2 Sn, and corners with 6 In. Through its 6 S, In shares edges with 4 Ag, 4 In and 2 Sn, and corners with 6 Ag. Through its 6 S, Sn shares edges with 6 Ag and 6 In.", "The formation energy is relative to fcc Ag, tetragonal In, grey Sn and orthorhombic S₈.", "No moments survive from a start with parallel spins.", "The band gap is direct, at Γ."]}, "run_times": {"relaxation_and_ground_state": ["The learned potential PET-MAD, first guess at the structure, which DFT may not use (15 atoms): 13 s on 4 vCPUs (Intel Xeon).", "r²SCAN single point, 4 runs (15 atoms): from 10 s (50 k-points) to 15 s (3×3×3 k-mesh, spin-polarised) on 4 vCPUs (AMD EPYC), summing to 53 s.", "r²SCAN relaxation (15 atoms, 4×4×4 k-mesh, 5 steps): 8 s on 16 vCPUs (AMD EPYC).", "r²SCAN single point with band energies (15 atoms, 4×4×4 k-mesh, bands at 60 k-points): 10 s on 16 vCPUs (AMD EPYC).", "r²SCAN single point with band energies (15 atoms, 4×4×4 k-mesh, bands at 11 k-points): 16 s on 4 vCPUs (AMD EPYC).", "r²SCAN+SOC single point with band energies (15 atoms, 50 k-points, bands at 9 k-points): 14 s on 16 vCPUs (AMD EPYC).", "Together these used 14 vCPU-minutes."]}}